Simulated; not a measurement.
{"formula": "Ca2TiTaN4", "space_group": "P2/m", "property": "optical response and colour of a metal", "method": {"name": "r²SCAN", "program": "dft", "known_error": "In our tests on 21 metals, its reflectance near 633 nm missed the measured one by 4 percentage points in the median, but by 19 to 28 in copper, TiN and AuAl₂, and in an earlier test by 38 in VN."}, "notes": ["The spectrum is that of independent particles, without local fields or spin–orbit coupling. The free electrons' damping isn't calculated, but taken as 0.1 eV. The transitions between bands are smeared by 0.1 eV, and their lifetimes, which would smooth peaks and dips, are left out.", "A reflectance is a flat surface's at normal incidence, and the colour is that of its mirror reflection in daylight. They and ε are means over polarisations. The film is free-standing and has that mean ε, and the sunlight is AM1.5G. The sphere is far smaller than the wavelength, and a value for a range is a mean over photon energy.", "The lowest plasmon is taken as the first energy at which ε₁ rises through zero with an ε₂ under 2, or under 5 if that zero is sharp. The strongest peak of energy loss can lie far higher."], "structure": {"cell": {"a": 5.443, "b": 3.149, "c": 5.793, "beta": 108.28}, "sites": [["Ca", "1a", 0, 0, 0], ["Ca", "1e", 0.5, 0.5, 0], ["Ti", "1f", 0, 0.5, 0.5], ["Ta", "1g", 0.5, 0, 0.5], ["N", "2m", 0.2379, 0, 0.7068], ["N", "2n", 0.2648, 0.5, 0.29]], "relaxed_in": "r²SCAN", "starting_structure": "a calculated one from the Alexandria database"}, "values": {"unscreened_plasma_energy_of_free_electrons_eV": 4.24, "least_unscreened_plasma_energy_over_polarisations_eV": 3.92, "polarisation_of_plasmon_and_onset": "in the direction in which the crystal conducts best", "lowest_plasmon_eV": 1.39, "interband_onset_eV": 1.41, "width_of_clear_window_above_plasmon_eV": 0.02, "reflectance_percent": {"450 nm": 31, "550 nm": 27, "633 nm": 18, "650 nm": 16}, "permittivity_at_633_nm": {"ε1": 6.2, "ε2": 0.73}, "interband_ε2": {"0.5 eV": 1.0, "0.75 eV": 0.38, "1 eV": 0.23, "1.25 eV": 0.3, "1.5 eV": 0.67, "2 eV": 0.6, "3 eV": 7.8, "5 eV": 5.0}, "colour_CIELAB": {"L*": 58, "a*": -7, "b*": -8, "C*": 11}, "sunlight_absorbed_by_an_opaque_piece_percent": 60, "daylight_through_a_10_nm_film_percent": 65, "width_of_hyperbolic_range_eV": 0.0, "absorption_of_a_small_sphere_in_water_um2_per_um3": {"400 to 700 nm": 7.6, "700 to 1350 nm": 20}, "mean_interband_ε2_from_800_to_2500_nm": 0.42}, "ground_state": {"method": "r²SCAN", "program": "dft", "energy_above_hull_meV_per_atom": 37, "magnetic_order": "none"}, "notes_on_the_results": {"notes": ["The free electrons' plasma energy is 4.24 eV (4.5 along b, 4.3 at 6° from a and 3.9 nearly perpendicular to the ab plane). The plasmon is given for light polarised in the direction in which the crystal conducts best. With the transitions between bands, the lowest plasmon lies at 1.39 eV, where that polarisation's ε₁ rises through zero and ε₂, with the free electrons' part, is 1.7.", "Up to 8 eV, the mean ε₂ of the transitions between bands has local peaks of 0.69 at 1.6 eV, 8.5 at 3.2 eV and 7.9 at 6.4 eV. For light polarised in the direction in which the crystal conducts best, the ε₂ of the transitions between bands first reaches 1 at 1.41 eV. It stays under 1 from the plasmon up to 1.41 eV, which is a clear window of 0.02 eV, less than the transitions are smeared by.", "At 633 nm, depending on the polarisation, the reflectance runs from 15 to 21%, a contrast of 6 points.", "Between 0.5 and 5 eV, a small sphere of it in water absorbs with its most prominent peak at 1.20 eV, where its cross-section for each volume is 99 μm² per μm³ and ε is −3.2 + 0.94i for the polarisation that absorbs most. The sphere's plasmon needs ε₁ near −3.5 and a small ε₂.", "From 7.78 eV to 8 eV, the highest that is looked at, ε₁ is negative for one polarisation and positive for another. But to count as hyperbolic it has to be larger in size than ε₂ in both, and no such range is 0.05 eV wide. Within that stretch it comes nearest at 7.99 eV, where ε is −0.71 + 6.9i along b and 2.2 + 5.6i at 6° from c."]}, "run_times": {"this_property": ["r²SCAN single point with independent-particle optics (8 atoms, 616 k-points, 308-point k-mesh for the optics, 85 bands, k·p interpolation between the k-points): 72 s on 4 vCPUs (AMD EPYC)."]}}